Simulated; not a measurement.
{"formula": "Y2Ni3Ge", "space_group": "R-3m", "property": "Bader charges", "method": {"name": "r²SCAN, with Bader's analysis of the density", "program": "our DFT code", "known_error": "In our tests on over 100 crystals, our DFT code's and VASP's mean charges of an element differed by 0.01 e in the median, and by about 0.3 e at most, in perchlorates, where our DFT code's match a calculation with all the electrons."}, "notes": ["A Bader charge is not an oxidation state: in a salt it's usually smaller, and in an alloy it also counts how the atoms share the space.", "Our own script averages the atoms' charges, and gives any maximum of the density on a bond between two like atoms of a non-metal or metalloid to those atoms.", "Electrons between the atoms, as in an electride, count as an atom's unless the density has a maximum there."], "values": {"mean_charges_e": {"Y": 1.51, "Ni": -0.76, "Ge": -0.74}, "mean_basin_volumes_Å3": {"Y": 14.7, "Ni": 15.9, "Ge": 18.5}}, "structure": {"cell": {"a": 5.197, "c": 12.239}, "sites": [["Y", "6c", 0, 0, 0.3774], ["Ni", "9d", 0.5, 0, 0.5], ["Ge", "3a", 0, 0, 0]], "relaxed_in": "r²SCAN", "starting_structure": "a calculated one from the Open Quantum Materials Database"}, "ground_state": {"method": "r²SCAN", "program": "our DFT code", "energy_above_hull_meV_per_atom": 102, "magnetic_order": "none"}, "run_times": {"this_property": ["Our DFT code, r²SCAN single point with Bader charges (6 atoms, 1,024 k-points): 36 s on 4 vCPUs (Intel Xeon)."]}}